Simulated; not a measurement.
{"formula": "CuMgO2", "space_group": "P2_1/m", "property": "dielectric response", "method": {"name": "r²SCAN finite displacements for the vibrations and the Born charges, by forces and Berry phases, and HSE06 perturbation theory for the electronic permittivity, at 0 K, in its magnetic order", "program": "dft", "known_error": "In our tests of this method on magnetic insulators in which HSE06 gave a value, most of them with a U, the electronic permittivity was typically 5% from the measured one (12 crystals, whose mean errors reached 10%), and the static one typically 7% (15, many measured at room temperature, whose mean errors reached 21%)."}, "notes": ["Perturbation theory here doesn't take r²SCAN with spin, so the electronic permittivity is HSE06's, on the same structure.", "The indices and the reflectance, at normal incidence, hold well below the gap and above the vibrations, and the polarisability is by Clausius and Mossotti's relation. A single permittivity is a mean over directions, and the single index and the reflectance follow from the mean electronic permittivity. The principal indices are listed lowest first, and the birefringence is their spread.", "Tensors have x along a and y in the plane of a and b, and a Born tensor is that of the atom at its site's listed position, with a row for each direction of the field. An element's sites are numbered in the structure's order.", "The listed frequencies are harmonic, at Γ and transverse, with each degenerate set given once. Stability away from Γ wasn't calculated.", "The remaining notes are on the crystal's structure and ground state.", "r²SCAN can choose the wrong magnetic order, or give one to a crystal that really has none."], "caution": "Some of these results are doubtful; see the notes after them.", "values": {"static_permittivity": 10.4, "electronic_permittivity": 4.03, "ionic_permittivity": 6.33, "refractive_index": 2.01, "principal_refractive_indices": [1.829, 2.046, 2.138], "birefringence": 0.308, "reflectance_below_the_gap": 0.112, "electronic_polarisability_Å3_per_formula_unit": 4.75, "static_permittivity_tensor": [[9.71, 0, 0.67], [0, 9.87, 0], [0.67, 0, 11.5]], "electronic_permittivity_tensor": [[3.67, 0, -0.41], [0, 4.57, 0], [-0.41, 0, 3.86]], "born_charges_e": [{"site": "Cu1", "mean": 1.77, "tensor": [[1.41, 0, -0.22], [0, 2.49, 0], [-0.14, 0, 1.41]]}, {"site": "Cu2", "mean": 1.77, "tensor": [[1.42, 0, 0.02], [0, 2.55, 0], [-0.32, 0, 1.33]]}, {"site": "Mg1", "mean": 2.28, "tensor": [[2.48, 0, -0.19], [0, 2.01, 0], [-0.41, 0, 2.36]]}, {"site": "Mg2", "mean": 2.29, "tensor": [[2.09, 0, -0.59], [0, 2.02, 0], [-0.04, 0, 2.77]]}, {"site": "O1", "mean": -2.08, "tensor": [[-1.96, 0, 0.55], [0, -2.19, 0], [0.27, 0, -2.11]]}, {"site": "O2", "mean": -2.24, "tensor": [[-2.1, 0, 0.28], [0, -1.98, 0], [-0.07, 0, -2.63]]}, {"site": "O3", "mean": -2.06, "tensor": [[-2.08, 0, 0.24], [0, -2.17, 0], [0.55, 0, -1.93]]}, {"site": "O4", "mean": -1.73, "tensor": [[-1.26, 0, -0.09], [0, -2.74, 0], [0.18, 0, -1.19]]}], "infrared_active_frequencies_cm-1": [111, 152, 162, 185, 200, 278, 280, 296, 317, 326, 349, 350, 379, 442, 449, 468, 472, 478, 530, 594, 610], "permittivity_that_each_adds": [0.18, 0.01, 0.32, 0.06, 0.07, 0.14, 0.0, 0.41, 0.97, 0.13, 0.13, 0.08, 0.54, 0.06, 0.0, 1.45, 0.04, 1.57, 0.12, 0.03, 0.0], "other_optical_frequencies_cm-1": [106, 113, 117, 140, 155, 215, 235, 237, 282, 297, 305, 342, 349, 360, 372, 434, 446, 453, 467, 510, 514, 542, 594, 616], "highest_polar_longitudinal_frequency_cm-1": 717}, "structure": {"cell": {"a": 7.461, "b": 2.854, "c": 7.501, "beta": 97.56}, "sites": [["Cu", "2e", 0.0963, 0.25, 0.2126], ["Cu", "2e", 0.3102, 0.25, 0.942], ["Mg", "2e", 0.5437, 0.25, 0.6743], ["Mg", "2e", 0.8152, 0.25, 0.433], ["O", "2e", 0.022, 0.25, 0.6692], ["O", "2e", 0.3315, 0.25, 0.4583], ["O", "2e", 0.6106, 0.25, 0.2064], ["O", "2e", 0.763, 0.25, 0.8968]], "relaxed_in": "r²SCAN", "starting_structure": "a calculated one from the Alexandria database"}, "ground_state": {"method": "r²SCAN", "program": "dft", "energy_above_hull_meV_per_atom": 67, "magnetic_order": "antiferromagnetic"}, "notes_on_the_results": {"notes": ["Of the 6.33 that the ions add to the mean permittivity, 1.57 comes from the vibration at 478 cm⁻¹ (kinetic energy 70% O and 20% Mg), 1.45 from that at 468 cm⁻¹ (70% O, 19% Mg and 10% Cu) and 0.97 from that at 317 cm⁻¹ (72% O, 16% Mg and 12% Cu). The lowest vibration that adds 0.1 or more is at 111 cm⁻¹ (81% Cu and 15% O), and adds 0.18. The polar vibrations' mean frequency, weighted by what each adds and taken over inverse squares, is 306 cm⁻¹.", "The lowest optical vibration's kinetic energy is 84% Cu and 12% O, and the highest one's 77% O and 21% Mg.", "Where the gap without exact exchange is narrow or closed, as it is here, HSE06's electronic permittivity can be far off.", "The structure's symmetry forbids piezoelectricity.", "For comparison, the crystal was relaxed again and calculated wholly in PBEsol, with a U of 7 eV on Cu. Its volume there is 1.3% smaller. Its gap on the k-mesh is then 1.53 eV. That gives a mean electronic permittivity of 5.59 and a static one of 13.2, with the lowest vibration at 101 cm⁻¹. That relaxation, and any run in PBEsol with phonons or Berry phases, count in this record's times, but not in its values.", "The remaining notes are on the crystal's structure and ground state.", "Another structure of this formula, one from the Materials Project in space group Cmme, lies 29 meV per atom below the crystal.", "Without a U, the gap in r²SCAN of a compound with moments on an open d shell can be several times too narrow."]}, "run_times": {"this_property": ["r²SCAN finite-difference Γ-point phonons with their ground state (32 atoms, 84 k-points, spin-polarised): 31 min on 16 vCPUs (Intel Xeon).", "r²SCAN single point with Berry-phase polarisation, 33 runs (32 atoms, 208 k-points, spin-polarised): 39 s to 4.1 min each on 16 vCPUs (Intel Xeon), summing to 85 min.", "HSE06 single point (32 atoms, 28 k-points, spin-polarised): 1.8 min on 16 vCPUs (Intel Xeon).", "HSE06 DFPT permittivity and Born charges with their ground state (32 atoms, 28 k-points, further k-points of its own for the field's response, spin-polarised): 18 min on 32 vCPUs (Intel Xeon).", "PBEsol+U single point, 2 runs (32 atoms, 28 k-points, spin-polarised): 26 s each on 4 vCPUs (Intel Xeon).", "PBEsol+U single point (32 atoms, 120 k-points, spin-polarised): 33 s on 16 vCPUs (Intel Xeon).", "PBEsol+U search for the lowest filling of the orbitals (32 atoms, 10 k-points, spin-polarised, light settings): 37 s on 4 vCPUs (Intel Xeon).", "PBEsol+U relaxation (32 atoms, 28 k-points, spin-polarised, 7 steps): 16 s on 16 vCPUs (Intel Xeon).", "PBEsol+U single point with band energies, 3 runs (32 atoms, 120 k-points, spin-polarised): from 64 s (bands at 30 k-points) to 88 s (bands at 46 k-points) on 16 vCPUs (Intel Xeon), summing to 3.9 min.", "PBEsol+U DFPT Γ-point phonons, permittivity and Born charges with their ground state (32 atoms, 60 k-points, further k-points of its own for the field's response, spin-polarised): 12 min on 16 vCPUs (Intel Xeon).", "Together these used 45 vCPU-hours."]}}